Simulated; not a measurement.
{"formula": "HfZrSi", "space_group": "Ima2", "property": "Bader charges", "method": {"name": "r²SCAN, with Bader's analysis of the density", "program": "our DFT code", "known_error": "In our tests on over 100 crystals, our DFT code's and VASP's mean charges of an element differed by 0.01 e in the median, and by about 0.3 e at most, in perchlorates, where our DFT code's match a calculation with all the electrons."}, "notes": ["A Bader charge is not an oxidation state: in a salt it's usually smaller, and in an alloy it also counts how the atoms share the space.", "Our own script averages the atoms' charges, and gives any maximum of the density on a bond between two like atoms of a non-metal or metalloid to those atoms.", "Electrons between the atoms, as in an electride, count as an atom's unless the density has a maximum there.", "The values leave out spin–orbit coupling."], "structure": {"cell": {"a": 5.23, "b": 6.597, "c": 6.597}, "sites": [["Hf", "4b", 0.25, 0.1571, 0], ["Zr", "4b", 0.25, 0.6572, 0.1857], ["Si", "4a", 0, 0, 0.342]], "relaxed_in": "r²SCAN", "starting_structure": "a calculated one from the Open Quantum Materials Database"}, "values": {"mean_charges_e": {"Hf": 0.69, "Zr": 0.98, "Si": -1.66}, "mean_basin_volumes_Å3": {"Hf": 18.8, "Zr": 16.9, "Si": 21.1}}, "ground_state": {"method": "r²SCAN", "program": "our DFT code", "energy_above_hull_meV_per_atom": 4, "magnetic_order": "none"}, "run_times": {"this_property": ["Our DFT code, r²SCAN single point with Bader charges (6 atoms, 768 k-points): 70 s on 4 vCPUs (Intel Xeon)."]}}